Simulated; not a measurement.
{"series": "Added H atoms in amorphous In–Hf oxide (In:Hf = 5:1)", "what_changes": "the site", "about": "These values are gathered from the members' own records, and the series may have further members that aren't given here. A pair of members is compared in the methods that have both. The methods disagree on it if two put it in opposite orders, each by more than any stated margin, and it's otherwise too close to tell if one is within that margin. Signs are counted likewise. A percentage is null where the mean size is within the margin. Agreement between methods doesn't show that they're right.", "quantities": [{"quantity": "the level (+1/−1) from the conduction edge, in eV", "methods_and_checks": ["Plane-wave PAW DFT, in periodic amorphous cells of 52 to 72 metal atoms that a learned potential quenched and r²SCAN relaxed. r²SCAN found the structures, and the hybrids are single points there. DD-PBE0 has 1/ε∞ of exact exchange, and HISS is a double range-separated hybrid. \"HSE06, relaxed\" is no single point, but has each structure converged again in HSE06. At each charge DFT relaxed starting structures about the site, and for a full shell that stayed there a learned potential proposed more. The lowest form at the site was taken, which needn't be the lowest in the cell. Where hops were searched, it then settled, step by step, into any lower minimum that it reaches with its electrons kept, either over less than 0.2 eV or, if that minimum is no hop away, by a way no higher than its lowest hop. Values are for the settled form unless they say otherwise. H was searched throughout one sphere, of radius 3.5 Å about an O, so its forms lie at different places. At +1 it's a hydroxyl. At −1 it was searched as H⁻ on metal, and separately as a hydroxyl beside two electrons that metals trap within 4.2 Å of the H, and a level takes the lower of those in each method unless it says otherwise. That second search mostly began by drawing two metals together as the O between them made way, or by making room for a lone pair on any Sn, Sb or Ge. It had no learned potential, hops or settling, so how fast its form arises is unknown, and charge 0 wasn't started from it. A formation energy has the Fermi level at the conduction edge, counts O from ½O₂ and H from ½H₂ at rest, and has Kumagai and Oba's correction for a charge's images. A level (q/q′) is the Fermi level at which those charges tie. Levels are counted from the same method's conduction edge in the perfect cell, with its atoms at rest, so a negative one is in the gap and a positive one in the band. A site that has no such form, as one that traps nothing, has no value. A random sample of defects was repeated, across some tens of amorphous oxides of In or Sn with various other cations. From each method's conduction edge, 136 levels lay on average 0.53 eV higher in r²SCAN than in the RPA with G₀W₀'s edge, and 0.38 higher in HSE06 (20 and 14% of G₀W₀'s gap). DD-PBE0's and HISS's differed from the RPA's by 2 and 4% of it (root mean squares), though their gaps are 19 and 23% wider. None of those was a one-electron level, or that of a hydroxyl's own search. Shallow forms may ionise in a larger cell. Nothing that this method gives for defects in this film has been checked against measurements. Against six measured amorphous oxides with Sn or Mg, HSE06's gaps were on average 31% too narrow, and HISS's and DD-PBE0's 12 and 15% off (root mean squares). What follows is of the same method in oxides of In, Ga and Zn alone. We found no measured thermodynamic level or formation energy of this defect in an amorphous film, so those and their trends with composition are unchecked. r²SCAN and HSE06 make H a shallow donor in crystalline ZnO, In₂O₃ and β-Ga₂O₃, as H or muonium is observed to be, while DD-PBE0 and HISS put its (+1/−1) level 0.3 eV under β-Ga₂O₃'s conduction edge. In dense amorphous InGaZnO₄ each method makes the lowest H⁺ stabler than the lowest H⁻ up to the conduction edge, in all eight cells, and in HSE06 no neutral atom was stable at any of 58 sites, as measured carriers and muons imply. A hydroxyl beside two trapped electrons, which was searched after that check, is stabler than the cell's lowest H⁺ at the edge in one of them in DD-PBE0 and HISS, and in none in r²SCAN or HSE06. With no bar set, H⁻'s filled level there (at the 50 or so sites where it stood out from the valence band) was on average 27% shallower in HSE06 than a measured state that grows with H but may be OH's, and 3 to 6% deeper in HISS and DD-PBE0. Five of hydrogen's harmonic wavenumbers in crystalline ZnO and In₂O₃ were 5.3% from measured ones in r²SCAN (root mean square, with the stretches' anharmonicity taken out), which just misses our bar of 5%. HSE06's gap of amorphous InGaZnO₄ is 21% under measured ones, and DD-PBE0's and HISS's are 8 to 9% over."], "members": [{"member": "cell 1, site 134", "r²SCAN": 0.95, "HSE06": 0.75, "DD-PBE0": 0.46, "HISS": 0.45, "HSE06, relaxed": 0.7}, {"member": "cell 1, site 151", "r²SCAN": 1.07, "HSE06": 0.94, "DD-PBE0": 0.65, "HISS": 0.6, "HSE06, relaxed": 0.91}, {"member": "cell 1, site 90", "r²SCAN": 0.59, "HSE06": 0.43, "DD-PBE0": 0.15, "HISS": 0.18, "HSE06, relaxed": 0.39}, {"member": "cell 2, site 123", "r²SCAN": 1.13, "HSE06": 0.98, "DD-PBE0": 0.69, "HISS": 0.66, "HSE06, relaxed": 0.91}, {"member": "cell 2, site 136", "r²SCAN": 0.66, "HSE06": 0.5, "DD-PBE0": 0.21}, {"member": "cell 2, site 71", "note": "Its trapped form is shallow in r²SCAN.", "r²SCAN": 0.83, "HSE06": 0.62, "DD-PBE0": 0.34, "HISS": 0.35, "HSE06, relaxed": 0.56}, {"member": "cell 3, site 75", "note": "Its trapped form is shallow in r²SCAN.", "r²SCAN": 0.55, "HSE06": 0.43, "DD-PBE0": 0.14, "HISS": 0.15, "HSE06, relaxed": 0.38}, {"member": "cell 3, site 86", "note": "Its trapped form is shallow in r²SCAN.", "r²SCAN": 0.85, "HSE06": 0.7, "DD-PBE0": 0.42, "HISS": 0.42, "HSE06, relaxed": 0.67}, {"member": "cell 3, site 96", "r²SCAN": 0.95, "HSE06": 0.74, "DD-PBE0": 0.45, "HISS": 0.35, "HSE06, relaxed": 0.7}, {"member": "cell 4, site 113", "r²SCAN": 0.59, "HSE06": 0.47, "HISS": 0.22, "HSE06, relaxed": 0.43}, {"member": "cell 4, site 135", "r²SCAN": 0.82, "HSE06": 0.61, "DD-PBE0": 0.32, "HISS": 0.31, "HSE06, relaxed": 0.57}, {"member": "cell 4, site 87", "r²SCAN": 0.22, "HSE06": 0.11, "DD-PBE0": -0.19, "HISS": -0.12, "HSE06, relaxed": 0.09}, {"member": "cell 5, site 123", "r²SCAN": 0.64, "HSE06": 0.45, "DD-PBE0": 0.16, "HISS": 0.13}, {"member": "cell 5, site 134", "r²SCAN": 0.69, "HSE06": 0.6, "DD-PBE0": 0.3, "HISS": 0.34, "HSE06, relaxed": 0.57}, {"member": "cell 5, site 150", "note": "Its trapped form is shallow in r²SCAN.", "r²SCAN": 0.72, "HSE06": 0.56, "DD-PBE0": 0.27, "HISS": 0.27, "HSE06, relaxed": 0.53}, {"member": "cell 6, site 150", "r²SCAN": 1.19, "HSE06": 1.04, "DD-PBE0": 0.75, "HISS": 0.7, "HSE06, relaxed": 1.0}, {"member": "cell 6, site 75", "r²SCAN": 0.96, "HSE06": 0.8, "DD-PBE0": 0.51, "HISS": 0.46, "HSE06, relaxed": 0.76}, {"member": "cell 6, site 76", "note": "Its trapped form is shallow in r²SCAN.", "r²SCAN": 1.09, "HSE06": 1.03, "DD-PBE0": 0.73, "HISS": 0.83, "HSE06, relaxed": 1.0}]}, {"quantity": "the level (+1/−1) from the conduction edge once each charge has made the most downhill of its lowest few hops, if any, in eV", "methods_and_checks": ["Plane-wave PAW DFT, in periodic amorphous cells of 52 to 72 metal atoms that a learned potential quenched and r²SCAN relaxed. r²SCAN found the structures, and the hybrids are single points there. DD-PBE0 has 1/ε∞ of exact exchange, and HISS is a double range-separated hybrid. \"HSE06, relaxed\" is no single point, but has each structure converged again in HSE06. At each charge DFT relaxed starting structures about the site, and for a full shell that stayed there a learned potential proposed more. The lowest form at the site was taken, which needn't be the lowest in the cell. Where hops were searched, it then settled, step by step, into any lower minimum that it reaches with its electrons kept, either over less than 0.2 eV or, if that minimum is no hop away, by a way no higher than its lowest hop. Values are for the settled form unless they say otherwise. H was searched throughout one sphere, of radius 3.5 Å about an O, so its forms lie at different places. At +1 it's a hydroxyl. At −1 it was searched as H⁻ on metal, and separately as a hydroxyl beside two electrons that metals trap within 4.2 Å of the H, and a level takes the lower of those in each method unless it says otherwise. That second search mostly began by drawing two metals together as the O between them made way, or by making room for a lone pair on any Sn, Sb or Ge. It had no learned potential, hops or settling, so how fast its form arises is unknown, and charge 0 wasn't started from it. A formation energy has the Fermi level at the conduction edge, counts O from ½O₂ and H from ½H₂ at rest, and has Kumagai and Oba's correction for a charge's images. A level (q/q′) is the Fermi level at which those charges tie. Levels are counted from the same method's conduction edge in the perfect cell, with its atoms at rest, so a negative one is in the gap and a positive one in the band. A site that has no such form, as one that traps nothing, has no value. A random sample of defects was repeated, across some tens of amorphous oxides of In or Sn with various other cations. From each method's conduction edge, 136 levels lay on average 0.53 eV higher in r²SCAN than in the RPA with G₀W₀'s edge, and 0.38 higher in HSE06 (20 and 14% of G₀W₀'s gap). DD-PBE0's and HISS's differed from the RPA's by 2 and 4% of it (root mean squares), though their gaps are 19 and 23% wider. None of those was a one-electron level, or that of a hydroxyl's own search. Shallow forms may ionise in a larger cell. Nothing that this method gives for defects in this film has been checked against measurements. Against six measured amorphous oxides with Sn or Mg, HSE06's gaps were on average 31% too narrow, and HISS's and DD-PBE0's 12 and 15% off (root mean squares). What follows is of the same method in oxides of In, Ga and Zn alone. We found no measured thermodynamic level or formation energy of this defect in an amorphous film, so those and their trends with composition are unchecked. r²SCAN and HSE06 make H a shallow donor in crystalline ZnO, In₂O₃ and β-Ga₂O₃, as H or muonium is observed to be, while DD-PBE0 and HISS put its (+1/−1) level 0.3 eV under β-Ga₂O₃'s conduction edge. In dense amorphous InGaZnO₄ each method makes the lowest H⁺ stabler than the lowest H⁻ up to the conduction edge, in all eight cells, and in HSE06 no neutral atom was stable at any of 58 sites, as measured carriers and muons imply. A hydroxyl beside two trapped electrons, which was searched after that check, is stabler than the cell's lowest H⁺ at the edge in one of them in DD-PBE0 and HISS, and in none in r²SCAN or HSE06. With no bar set, H⁻'s filled level there (at the 50 or so sites where it stood out from the valence band) was on average 27% shallower in HSE06 than a measured state that grows with H but may be OH's, and 3 to 6% deeper in HISS and DD-PBE0. Five of hydrogen's harmonic wavenumbers in crystalline ZnO and In₂O₃ were 5.3% from measured ones in r²SCAN (root mean square, with the stretches' anharmonicity taken out), which just misses our bar of 5%. HSE06's gap of amorphous InGaZnO₄ is 21% under measured ones, and DD-PBE0's and HISS's are 8 to 9% over."], "members": [{"member": "cell 1, site 134", "r²SCAN": 0.95, "HSE06": 0.75, "DD-PBE0": 0.46, "HISS": 0.45, "HSE06, relaxed": 0.7}, {"member": "cell 1, site 151", "r²SCAN": 1.07, "HSE06": 0.94, "DD-PBE0": 0.65, "HISS": 0.6, "HSE06, relaxed": 0.91}, {"member": "cell 1, site 90", "r²SCAN": 0.56, "HSE06": 0.37, "DD-PBE0": 0.08, "HISS": 0.06, "HSE06, relaxed": 0.32}, {"member": "cell 2, site 123", "r²SCAN": 0.96, "HSE06": 0.8, "DD-PBE0": 0.51, "HISS": 0.42, "HSE06, relaxed": 0.76}, {"member": "cell 2, site 136", "r²SCAN": 0.66, "HSE06": 0.5, "DD-PBE0": 0.21}, {"member": "cell 2, site 71", "note": "Its trapped form is shallow in r²SCAN.", "r²SCAN": 0.68, "HSE06": 0.54, "DD-PBE0": 0.25, "HISS": 0.3, "HSE06, relaxed": 0.46}, {"member": "cell 3, site 75", "note": "Its trapped form is shallow in r²SCAN.", "r²SCAN": 0.55, "HSE06": 0.43, "DD-PBE0": 0.14, "HISS": 0.15, "HSE06, relaxed": 0.38}, {"member": "cell 3, site 86", "note": "Its trapped form is shallow in r²SCAN.", "r²SCAN": 0.85, "HSE06": 0.7, "DD-PBE0": 0.42, "HISS": 0.42, "HSE06, relaxed": 0.67}, {"member": "cell 3, site 96", "r²SCAN": 0.95, "HSE06": 0.74, "DD-PBE0": 0.45, "HISS": 0.35, "HSE06, relaxed": 0.7}, {"member": "cell 4, site 113", "r²SCAN": 0.59, "HSE06": 0.47, "HISS": 0.22, "HSE06, relaxed": 0.43}, {"member": "cell 4, site 135", "r²SCAN": 0.82, "HSE06": 0.61, "DD-PBE0": 0.32, "HISS": 0.31, "HSE06, relaxed": 0.57}, {"member": "cell 4, site 87", "r²SCAN": 0.22, "HSE06": 0.11, "DD-PBE0": -0.19, "HISS": -0.12, "HSE06, relaxed": 0.09}, {"member": "cell 5, site 123", "r²SCAN": 0.7, "HSE06": 0.53, "DD-PBE0": 0.24, "HISS": 0.22, "HSE06, relaxed": 0.48}, {"member": "cell 5, site 134", "r²SCAN": 0.69, "HSE06": 0.6, "DD-PBE0": 0.3, "HISS": 0.34, "HSE06, relaxed": 0.57}, {"member": "cell 5, site 150", "note": "Its trapped form is shallow in r²SCAN.", "r²SCAN": 0.72, "HSE06": 0.56, "DD-PBE0": 0.27, "HISS": 0.27, "HSE06, relaxed": 0.53}, {"member": "cell 6, site 150", "r²SCAN": 1.19, "HSE06": 1.04, "DD-PBE0": 0.75, "HISS": 0.7, "HSE06, relaxed": 1.0}, {"member": "cell 6, site 75", "r²SCAN": 0.73, "HSE06": 0.6, "DD-PBE0": 0.31, "HISS": 0.34, "HSE06, relaxed": 0.56}, {"member": "cell 6, site 76", "note": "Its trapped form is shallow in r²SCAN.", "r²SCAN": 1.09, "HSE06": 1.03, "DD-PBE0": 0.73, "HISS": 0.83, "HSE06, relaxed": 1.0}]}, {"quantity": "the formation energy at charge +1, in eV", "methods_and_checks": ["Plane-wave PAW DFT, in periodic amorphous cells of 52 to 72 metal atoms that a learned potential quenched and r²SCAN relaxed. r²SCAN found the structures, and the hybrids are single points there. DD-PBE0 has 1/ε∞ of exact exchange, and HISS is a double range-separated hybrid. \"HSE06, relaxed\" is no single point, but has each structure converged again in HSE06. At each charge DFT relaxed starting structures about the site, and for a full shell that stayed there a learned potential proposed more. The lowest form at the site was taken, which needn't be the lowest in the cell. Where hops were searched, it then settled, step by step, into any lower minimum that it reaches with its electrons kept, either over less than 0.2 eV or, if that minimum is no hop away, by a way no higher than its lowest hop. Values are for the settled form unless they say otherwise. H was searched throughout one sphere, of radius 3.5 Å about an O, so its forms lie at different places. At +1 it's a hydroxyl. At −1 it was searched as H⁻ on metal, and separately as a hydroxyl beside two electrons that metals trap within 4.2 Å of the H, and a level takes the lower of those in each method unless it says otherwise. That second search mostly began by drawing two metals together as the O between them made way, or by making room for a lone pair on any Sn, Sb or Ge. It had no learned potential, hops or settling, so how fast its form arises is unknown, and charge 0 wasn't started from it. A formation energy has the Fermi level at the conduction edge, counts O from ½O₂ and H from ½H₂ at rest, and has Kumagai and Oba's correction for a charge's images. A level (q/q′) is the Fermi level at which those charges tie. Levels are counted from the same method's conduction edge in the perfect cell, with its atoms at rest, so a negative one is in the gap and a positive one in the band. A site that has no such form, as one that traps nothing, has no value. A random sample of defects was repeated, across some tens of amorphous oxides of In or Sn with various other cations. From each method's conduction edge, 136 levels lay on average 0.53 eV higher in r²SCAN than in the RPA with G₀W₀'s edge, and 0.38 higher in HSE06 (20 and 14% of G₀W₀'s gap). DD-PBE0's and HISS's differed from the RPA's by 2 and 4% of it (root mean squares), though their gaps are 19 and 23% wider. None of those was a one-electron level, or that of a hydroxyl's own search. Shallow forms may ionise in a larger cell. Nothing that this method gives for defects in this film has been checked against measurements. Against six measured amorphous oxides with Sn or Mg, HSE06's gaps were on average 31% too narrow, and HISS's and DD-PBE0's 12 and 15% off (root mean squares). What follows is of the same method in oxides of In, Ga and Zn alone. We found no measured thermodynamic level or formation energy of this defect in an amorphous film, so those and their trends with composition are unchecked. r²SCAN and HSE06 make H a shallow donor in crystalline ZnO, In₂O₃ and β-Ga₂O₃, as H or muonium is observed to be, while DD-PBE0 and HISS put its (+1/−1) level 0.3 eV under β-Ga₂O₃'s conduction edge. In dense amorphous InGaZnO₄ each method makes the lowest H⁺ stabler than the lowest H⁻ up to the conduction edge, in all eight cells, and in HSE06 no neutral atom was stable at any of 58 sites, as measured carriers and muons imply. A hydroxyl beside two trapped electrons, which was searched after that check, is stabler than the cell's lowest H⁺ at the edge in one of them in DD-PBE0 and HISS, and in none in r²SCAN or HSE06. With no bar set, H⁻'s filled level there (at the 50 or so sites where it stood out from the valence band) was on average 27% shallower in HSE06 than a measured state that grows with H but may be OH's, and 3 to 6% deeper in HISS and DD-PBE0. Five of hydrogen's harmonic wavenumbers in crystalline ZnO and In₂O₃ were 5.3% from measured ones in r²SCAN (root mean square, with the stretches' anharmonicity taken out), which just misses our bar of 5%. HSE06's gap of amorphous InGaZnO₄ is 21% under measured ones, and DD-PBE0's and HISS's are 8 to 9% over."], "members": [{"member": "cell 1, site 134", "note": "Its own metals are InHf.", "r²SCAN": -0.64, "HSE06": -0.57, "DD-PBE0": -0.28, "HISS": -0.28, "HSE06, relaxed": -0.53}, {"member": "cell 1, site 151", "note": "Its own metals are In3.", "r²SCAN": -0.79, "HSE06": -0.66, "DD-PBE0": -0.38, "HISS": -0.37, "HSE06, relaxed": -0.63}, {"member": "cell 1, site 90", "note": "Its own metals are In2.", "r²SCAN": -0.64, "HSE06": -0.52, "HISS": -0.2, "HSE06, relaxed": -0.48}, {"member": "cell 2, site 123", "note": "Its own metals are In3.", "r²SCAN": -0.6, "HSE06": -0.42, "DD-PBE0": -0.13, "HISS": -0.05, "HSE06, relaxed": -0.36}, {"member": "cell 2, site 136", "note": "Its own metals are In3.", "r²SCAN": -0.55, "HSE06": -0.41, "DD-PBE0": -0.12, "HISS": -0.09}, {"member": "cell 2, site 71", "note": "Its own metals are In3.", "r²SCAN": -0.6, "HSE06": -0.42, "DD-PBE0": -0.13, "HISS": -0.04, "HSE06, relaxed": -0.36}, {"member": "cell 3, site 75", "note": "Its own metals are In3.", "r²SCAN": -0.71, "HSE06": -0.66, "DD-PBE0": -0.37, "HISS": -0.39, "HSE06, relaxed": -0.62}, {"member": "cell 3, site 86", "note": "Its own metals are In2Hf.", "r²SCAN": -1.02, "HSE06": -0.95, "DD-PBE0": -0.65, "HISS": -0.69, "HSE06, relaxed": -0.91}, {"member": "cell 3, site 96", "note": "Its own metals are In3.", "r²SCAN": -0.94, "HSE06": -0.79, "DD-PBE0": -0.51, "HISS": -0.44, "HSE06, relaxed": -0.76}, {"member": "cell 4, site 113", "note": "Its own metals are In2Hf.", "r²SCAN": -1.03, "HSE06": -0.9, "DD-PBE0": -0.61, "HISS": -0.57, "HSE06, relaxed": -0.86}, {"member": "cell 4, site 135", "note": "Its own metals are In3.", "r²SCAN": -0.77, "HSE06": -0.7, "DD-PBE0": -0.41, "HISS": -0.44, "HSE06, relaxed": -0.67}, {"member": "cell 4, site 87", "note": "Its own metals are In3.", "r²SCAN": -0.75, "HSE06": -0.65, "DD-PBE0": -0.35, "HISS": -0.38, "HSE06, relaxed": -0.63}, {"member": "cell 5, site 123", "note": "Its own metals are In3.", "r²SCAN": -0.67, "HSE06": -0.53, "DD-PBE0": -0.25, "HISS": -0.21}, {"member": "cell 5, site 134", "note": "Its own metals are In3.", "r²SCAN": -0.91, "HSE06": -0.95, "DD-PBE0": -0.65, "HISS": -0.76, "HSE06, relaxed": -0.93}, {"member": "cell 5, site 150", "note": "Its own metals are In2.", "r²SCAN": -0.74, "HSE06": -0.72, "DD-PBE0": -0.42, "HISS": -0.5, "HSE06, relaxed": -0.7}, {"member": "cell 6, site 150", "note": "Its own metals are In3.", "r²SCAN": -0.88, "HSE06": -0.75, "DD-PBE0": -0.46, "HISS": -0.45, "HSE06, relaxed": -0.7}, {"member": "cell 6, site 75", "note": "Its own metals are In2Hf.", "r²SCAN": -0.77, "HSE06": -0.66, "DD-PBE0": -0.37, "HISS": -0.32, "HSE06, relaxed": -0.61}, {"member": "cell 6, site 76", "note": "Its own metals are In3.", "r²SCAN": -0.95, "HSE06": -0.97, "DD-PBE0": -0.68, "HISS": -0.79, "HSE06, relaxed": -0.92}]}, {"quantity": "the formation energy at charge −1, in eV", "methods_and_checks": ["Plane-wave PAW DFT, in periodic amorphous cells of 52 to 72 metal atoms that a learned potential quenched and r²SCAN relaxed. r²SCAN found the structures, and the hybrids are single points there. DD-PBE0 has 1/ε∞ of exact exchange, and HISS is a double range-separated hybrid. \"HSE06, relaxed\" is no single point, but has each structure converged again in HSE06. At each charge DFT relaxed starting structures about the site, and for a full shell that stayed there a learned potential proposed more. The lowest form at the site was taken, which needn't be the lowest in the cell. Where hops were searched, it then settled, step by step, into any lower minimum that it reaches with its electrons kept, either over less than 0.2 eV or, if that minimum is no hop away, by a way no higher than its lowest hop. Values are for the settled form unless they say otherwise. H was searched throughout one sphere, of radius 3.5 Å about an O, so its forms lie at different places. At +1 it's a hydroxyl. At −1 it was searched as H⁻ on metal, and separately as a hydroxyl beside two electrons that metals trap within 4.2 Å of the H, and a level takes the lower of those in each method unless it says otherwise. That second search mostly began by drawing two metals together as the O between them made way, or by making room for a lone pair on any Sn, Sb or Ge. It had no learned potential, hops or settling, so how fast its form arises is unknown, and charge 0 wasn't started from it. A formation energy has the Fermi level at the conduction edge, counts O from ½O₂ and H from ½H₂ at rest, and has Kumagai and Oba's correction for a charge's images. A level (q/q′) is the Fermi level at which those charges tie. Levels are counted from the same method's conduction edge in the perfect cell, with its atoms at rest, so a negative one is in the gap and a positive one in the band. A site that has no such form, as one that traps nothing, has no value. A random sample of defects was repeated, across some tens of amorphous oxides of In or Sn with various other cations. From each method's conduction edge, 136 levels lay on average 0.53 eV higher in r²SCAN than in the RPA with G₀W₀'s edge, and 0.38 higher in HSE06 (20 and 14% of G₀W₀'s gap). DD-PBE0's and HISS's differed from the RPA's by 2 and 4% of it (root mean squares), though their gaps are 19 and 23% wider. None of those was a one-electron level, or that of a hydroxyl's own search. Shallow forms may ionise in a larger cell. Nothing that this method gives for defects in this film has been checked against measurements. Against six measured amorphous oxides with Sn or Mg, HSE06's gaps were on average 31% too narrow, and HISS's and DD-PBE0's 12 and 15% off (root mean squares). What follows is of the same method in oxides of In, Ga and Zn alone. We found no measured thermodynamic level or formation energy of this defect in an amorphous film, so those and their trends with composition are unchecked. r²SCAN and HSE06 make H a shallow donor in crystalline ZnO, In₂O₃ and β-Ga₂O₃, as H or muonium is observed to be, while DD-PBE0 and HISS put its (+1/−1) level 0.3 eV under β-Ga₂O₃'s conduction edge. In dense amorphous InGaZnO₄ each method makes the lowest H⁺ stabler than the lowest H⁻ up to the conduction edge, in all eight cells, and in HSE06 no neutral atom was stable at any of 58 sites, as measured carriers and muons imply. A hydroxyl beside two trapped electrons, which was searched after that check, is stabler than the cell's lowest H⁺ at the edge in one of them in DD-PBE0 and HISS, and in none in r²SCAN or HSE06. With no bar set, H⁻'s filled level there (at the 50 or so sites where it stood out from the valence band) was on average 27% shallower in HSE06 than a measured state that grows with H but may be OH's, and 3 to 6% deeper in HISS and DD-PBE0. Five of hydrogen's harmonic wavenumbers in crystalline ZnO and In₂O₃ were 5.3% from measured ones in r²SCAN (root mean square, with the stretches' anharmonicity taken out), which just misses our bar of 5%. HSE06's gap of amorphous InGaZnO₄ is 21% under measured ones, and DD-PBE0's and HISS's are 8 to 9% over."], "members": [{"member": "cell 1, site 134", "r²SCAN": 1.26, "HSE06": 0.94, "DD-PBE0": 0.65, "HISS": 0.61, "HSE06, relaxed": 0.88}, {"member": "cell 1, site 151", "r²SCAN": 1.36, "HSE06": 1.22, "DD-PBE0": 0.93, "HISS": 0.83, "HSE06, relaxed": 1.18}, {"member": "cell 1, site 90", "r²SCAN": 0.54, "HSE06": 0.35, "DD-PBE0": 0.07, "HISS": 0.16, "HSE06, relaxed": 0.3}, {"member": "cell 2, site 123", "r²SCAN": 1.65, "HSE06": 1.54, "DD-PBE0": 1.25, "HISS": 1.28, "HSE06, relaxed": 1.47}, {"member": "cell 2, site 136", "r²SCAN": 0.77, "HSE06": 0.59, "DD-PBE0": 0.3, "HISS": 0.38, "HSE06, relaxed": 0.55}, {"member": "cell 2, site 71", "note": "Its trapped form is shallow in r²SCAN.", "r²SCAN": 1.05, "HSE06": 0.82, "DD-PBE0": 0.54, "HISS": 0.66, "HSE06, relaxed": 0.77}, {"member": "cell 3, site 75", "note": "Its trapped form is shallow in r²SCAN.", "r²SCAN": 0.39, "HSE06": 0.19, "DD-PBE0": -0.09, "HISS": -0.08, "HSE06, relaxed": 0.14}, {"member": "cell 3, site 86", "note": "Its trapped form is shallow in r²SCAN.", "r²SCAN": 0.69, "HSE06": 0.46, "DD-PBE0": 0.18, "HISS": 0.15, "HSE06, relaxed": 0.42}, {"member": "cell 3, site 96", "r²SCAN": 0.96, "HSE06": 0.68, "DD-PBE0": 0.39, "HISS": 0.27, "HSE06, relaxed": 0.64}, {"member": "cell 4, site 113", "r²SCAN": 0.15, "HSE06": 0.03, "DD-PBE0": -0.27, "HISS": -0.12, "HSE06, relaxed": 0.0}, {"member": "cell 4, site 135", "r²SCAN": 0.87, "HSE06": 0.53, "DD-PBE0": 0.24, "HISS": 0.18, "HSE06, relaxed": 0.47}, {"member": "cell 4, site 87", "r²SCAN": -0.3, "HSE06": -0.42, "DD-PBE0": -0.73, "HISS": -0.62, "HSE06, relaxed": -0.46}, {"member": "cell 5, site 123", "r²SCAN": 0.62, "HSE06": 0.37, "DD-PBE0": 0.08, "HISS": 0.04, "HSE06, relaxed": 0.31}, {"member": "cell 5, site 134", "r²SCAN": 0.47, "HSE06": 0.24, "DD-PBE0": -0.05, "HISS": -0.08, "HSE06, relaxed": 0.21}, {"member": "cell 5, site 150", "note": "Its trapped form is shallow in r²SCAN.", "r²SCAN": 0.69, "HSE06": 0.39, "DD-PBE0": 0.12, "HISS": 0.05, "HSE06, relaxed": 0.36}, {"member": "cell 6, site 150", "r²SCAN": 1.5, "HSE06": 1.33, "DD-PBE0": 1.04, "HISS": 0.94, "HSE06, relaxed": 1.3}, {"member": "cell 6, site 75", "r²SCAN": 1.15, "HSE06": 0.94, "DD-PBE0": 0.65, "HISS": 0.61, "HSE06, relaxed": 0.9}, {"member": "cell 6, site 76", "note": "Its trapped form is shallow in r²SCAN.", "r²SCAN": 1.24, "HSE06": 1.08, "DD-PBE0": 0.79, "HISS": 0.87, "HSE06, relaxed": 1.07}], "agreement": {"margin": 0.05, "all methods": {"on_each_member's_sign": {"agree": 13, "disagree": 3, "too_close_to_tell": 2}, "on_each_pair's_order": {"agree": 136, "disagree": 4, "too_close_to_tell": 13}}, "HSE06 against r²SCAN": {"on_each_member's_sign": {"agree": 17, "disagree": 0, "too_close_to_tell": 1}, "on_each_pair's_order": {"agree": 145, "disagree": 1, "too_close_to_tell": 7}, "mean_difference": -0.21, "mean_absolute_difference_as_percent_of_the_mean_size": 24.1, "mean_absolute_difference_in_changes_between_members_as_percent_of_their_mean_size": 14.2}, "DD-PBE0 against r²SCAN": {"on_each_member's_sign": {"agree": 15, "disagree": 2, "too_close_to_tell": 1}, "on_each_pair's_order": {"agree": 145, "disagree": 1, "too_close_to_tell": 7}, "mean_difference": -0.498, "mean_absolute_difference_as_percent_of_the_mean_size": 57.3, "mean_absolute_difference_in_changes_between_members_as_percent_of_their_mean_size": 13.4}, "HISS against r²SCAN": {"on_each_member's_sign": {"agree": 13, "disagree": 3, "too_close_to_tell": 2}, "on_each_pair's_order": {"agree": 136, "disagree": 4, "too_close_to_tell": 13}, "mean_difference": -0.496, "mean_absolute_difference_as_percent_of_the_mean_size": 57.0, "mean_absolute_difference_in_changes_between_members_as_percent_of_their_mean_size": 26.7}, "HSE06, relaxed against r²SCAN": {"on_each_member's_sign": {"agree": 17, "disagree": 0, "too_close_to_tell": 1}, "on_each_pair's_order": {"agree": 146, "disagree": 1, "too_close_to_tell": 6}, "mean_difference": -0.253, "mean_absolute_difference_as_percent_of_the_mean_size": 29.1, "mean_absolute_difference_in_changes_between_members_as_percent_of_their_mean_size": 15.1}}}, {"quantity": "the level (+1/−1) from the conduction edge with H⁻ alone at −1, in eV", "methods_and_checks": ["Plane-wave PAW DFT, in periodic amorphous cells of 52 to 72 metal atoms that a learned potential quenched and r²SCAN relaxed. r²SCAN found the structures, and the hybrids are single points there. DD-PBE0 has 1/ε∞ of exact exchange, and HISS is a double range-separated hybrid. \"HSE06, relaxed\" is no single point, but has each structure converged again in HSE06. At each charge DFT relaxed starting structures about the site, and for a full shell that stayed there a learned potential proposed more. The lowest form at the site was taken, which needn't be the lowest in the cell. Where hops were searched, it then settled, step by step, into any lower minimum that it reaches with its electrons kept, either over less than 0.2 eV or, if that minimum is no hop away, by a way no higher than its lowest hop. Values are for the settled form unless they say otherwise. H was searched throughout one sphere, of radius 3.5 Å about an O, so its forms lie at different places. At +1 it's a hydroxyl. At −1 it was searched as H⁻ on metal, and separately as a hydroxyl beside two electrons that metals trap within 4.2 Å of the H, and a level takes the lower of those in each method unless it says otherwise. That second search mostly began by drawing two metals together as the O between them made way, or by making room for a lone pair on any Sn, Sb or Ge. It had no learned potential, hops or settling, so how fast its form arises is unknown, and charge 0 wasn't started from it. A formation energy has the Fermi level at the conduction edge, counts O from ½O₂ and H from ½H₂ at rest, and has Kumagai and Oba's correction for a charge's images. A level (q/q′) is the Fermi level at which those charges tie. Levels are counted from the same method's conduction edge in the perfect cell, with its atoms at rest, so a negative one is in the gap and a positive one in the band. A site that has no such form, as one that traps nothing, has no value. A random sample of defects was repeated, across some tens of amorphous oxides of In or Sn with various other cations. From each method's conduction edge, 136 levels lay on average 0.53 eV higher in r²SCAN than in the RPA with G₀W₀'s edge, and 0.38 higher in HSE06 (20 and 14% of G₀W₀'s gap). DD-PBE0's and HISS's differed from the RPA's by 2 and 4% of it (root mean squares), though their gaps are 19 and 23% wider. None of those was a one-electron level, or that of a hydroxyl's own search. Shallow forms may ionise in a larger cell. Nothing that this method gives for defects in this film has been checked against measurements. Against six measured amorphous oxides with Sn or Mg, HSE06's gaps were on average 31% too narrow, and HISS's and DD-PBE0's 12 and 15% off (root mean squares). What follows is of the same method in oxides of In, Ga and Zn alone. We found no measured thermodynamic level or formation energy of this defect in an amorphous film, so those and their trends with composition are unchecked. r²SCAN and HSE06 make H a shallow donor in crystalline ZnO, In₂O₃ and β-Ga₂O₃, as H or muonium is observed to be, while DD-PBE0 and HISS put its (+1/−1) level 0.3 eV under β-Ga₂O₃'s conduction edge. In dense amorphous InGaZnO₄ each method makes the lowest H⁺ stabler than the lowest H⁻ up to the conduction edge, in all eight cells, and in HSE06 no neutral atom was stable at any of 58 sites, as measured carriers and muons imply. A hydroxyl beside two trapped electrons, which was searched after that check, is stabler than the cell's lowest H⁺ at the edge in one of them in DD-PBE0 and HISS, and in none in r²SCAN or HSE06. With no bar set, H⁻'s filled level there (at the 50 or so sites where it stood out from the valence band) was on average 27% shallower in HSE06 than a measured state that grows with H but may be OH's, and 3 to 6% deeper in HISS and DD-PBE0. Five of hydrogen's harmonic wavenumbers in crystalline ZnO and In₂O₃ were 5.3% from measured ones in r²SCAN (root mean square, with the stretches' anharmonicity taken out), which just misses our bar of 5%. HSE06's gap of amorphous InGaZnO₄ is 21% under measured ones, and DD-PBE0's and HISS's are 8 to 9% over."], "members": [{"member": "cell 1, site 134", "r²SCAN": 1.11, "HSE06": 0.99, "DD-PBE0": 0.69, "HISS": 0.62}, {"member": "cell 1, site 151", "r²SCAN": 1.07, "HSE06": 0.94, "DD-PBE0": 0.65, "HISS": 0.6, "HSE06, relaxed": 0.91}, {"member": "cell 1, site 90", "r²SCAN": 0.95, "HSE06": 0.77, "DD-PBE0": 0.48, "HISS": 0.38}, {"member": "cell 2, site 123", "r²SCAN": 1.13, "HSE06": 1.01, "DD-PBE0": 0.71, "HISS": 0.66, "HSE06, relaxed": 0.95}, {"member": "cell 2, site 136", "r²SCAN": 0.84, "HSE06": 0.7, "DD-PBE0": 0.41, "HISS": 0.31}, {"member": "cell 2, site 71", "r²SCAN": 0.86, "HSE06": 0.72, "DD-PBE0": 0.43, "HISS": 0.35, "HSE06, relaxed": 0.66}, {"member": "cell 3, site 75", "r²SCAN": 0.83, "HSE06": 0.75, "DD-PBE0": 0.45, "HISS": 0.39, "HSE06, relaxed": 0.7}, {"member": "cell 3, site 86", "r²SCAN": 1.21, "HSE06": 1.1, "DD-PBE0": 0.81, "HISS": 0.77, "HSE06, relaxed": 1.07}, {"member": "cell 3, site 96", "r²SCAN": 1.03, "HSE06": 0.83, "DD-PBE0": 0.55, "HISS": 0.35, "HSE06, relaxed": 0.79}, {"member": "cell 4, site 113", "r²SCAN": 1.21, "HSE06": 1.06, "DD-PBE0": 0.77, "HISS": 0.69, "HSE06, relaxed": 1.02}, {"member": "cell 4, site 135", "r²SCAN": 1.07, "HSE06": 1.0, "DD-PBE0": 0.7, "HISS": 0.73, "HSE06, relaxed": 0.96}, {"member": "cell 4, site 87", "r²SCAN": 0.58, "HSE06": 0.52, "DD-PBE0": 0.22, "HISS": 0.26, "HSE06, relaxed": 0.5}, {"member": "cell 5, site 123", "r²SCAN": 0.77, "HSE06": 0.63, "DD-PBE0": 0.34}, {"member": "cell 5, site 134", "r²SCAN": 1.18, "HSE06": 1.05, "DD-PBE0": 0.76, "HISS": 0.69, "HSE06, relaxed": 1.02}, {"member": "cell 5, site 150", "r²SCAN": 1.13, "HSE06": 1.08, "DD-PBE0": 0.78, "HISS": 0.82, "HSE06, relaxed": 1.07}, {"member": "cell 6, site 150", "r²SCAN": 1.19, "HSE06": 1.04, "DD-PBE0": 0.75, "HISS": 0.7, "HSE06, relaxed": 1.0}, {"member": "cell 6, site 75", "r²SCAN": 0.96, "HSE06": 0.84, "DD-PBE0": 0.55, "HISS": 0.46, "HSE06, relaxed": 0.81}, {"member": "cell 6, site 76", "r²SCAN": 1.37, "HSE06": 1.23, "DD-PBE0": 0.94, "HISS": 0.83, "HSE06, relaxed": 1.19}]}, {"quantity": "the formation energy at charge −1 with H⁻ alone, in eV", "methods_and_checks": ["Plane-wave PAW DFT, in periodic amorphous cells of 52 to 72 metal atoms that a learned potential quenched and r²SCAN relaxed. r²SCAN found the structures, and the hybrids are single points there. DD-PBE0 has 1/ε∞ of exact exchange, and HISS is a double range-separated hybrid. \"HSE06, relaxed\" is no single point, but has each structure converged again in HSE06. At each charge DFT relaxed starting structures about the site, and for a full shell that stayed there a learned potential proposed more. The lowest form at the site was taken, which needn't be the lowest in the cell. Where hops were searched, it then settled, step by step, into any lower minimum that it reaches with its electrons kept, either over less than 0.2 eV or, if that minimum is no hop away, by a way no higher than its lowest hop. Values are for the settled form unless they say otherwise. H was searched throughout one sphere, of radius 3.5 Å about an O, so its forms lie at different places. At +1 it's a hydroxyl. At −1 it was searched as H⁻ on metal, and separately as a hydroxyl beside two electrons that metals trap within 4.2 Å of the H, and a level takes the lower of those in each method unless it says otherwise. That second search mostly began by drawing two metals together as the O between them made way, or by making room for a lone pair on any Sn, Sb or Ge. It had no learned potential, hops or settling, so how fast its form arises is unknown, and charge 0 wasn't started from it. A formation energy has the Fermi level at the conduction edge, counts O from ½O₂ and H from ½H₂ at rest, and has Kumagai and Oba's correction for a charge's images. A level (q/q′) is the Fermi level at which those charges tie. Levels are counted from the same method's conduction edge in the perfect cell, with its atoms at rest, so a negative one is in the gap and a positive one in the band. A site that has no such form, as one that traps nothing, has no value. A random sample of defects was repeated, across some tens of amorphous oxides of In or Sn with various other cations. From each method's conduction edge, 136 levels lay on average 0.53 eV higher in r²SCAN than in the RPA with G₀W₀'s edge, and 0.38 higher in HSE06 (20 and 14% of G₀W₀'s gap). DD-PBE0's and HISS's differed from the RPA's by 2 and 4% of it (root mean squares), though their gaps are 19 and 23% wider. None of those was a one-electron level, or that of a hydroxyl's own search. Shallow forms may ionise in a larger cell. Nothing that this method gives for defects in this film has been checked against measurements. Against six measured amorphous oxides with Sn or Mg, HSE06's gaps were on average 31% too narrow, and HISS's and DD-PBE0's 12 and 15% off (root mean squares). What follows is of the same method in oxides of In, Ga and Zn alone. We found no measured thermodynamic level or formation energy of this defect in an amorphous film, so those and their trends with composition are unchecked. r²SCAN and HSE06 make H a shallow donor in crystalline ZnO, In₂O₃ and β-Ga₂O₃, as H or muonium is observed to be, while DD-PBE0 and HISS put its (+1/−1) level 0.3 eV under β-Ga₂O₃'s conduction edge. In dense amorphous InGaZnO₄ each method makes the lowest H⁺ stabler than the lowest H⁻ up to the conduction edge, in all eight cells, and in HSE06 no neutral atom was stable at any of 58 sites, as measured carriers and muons imply. A hydroxyl beside two trapped electrons, which was searched after that check, is stabler than the cell's lowest H⁺ at the edge in one of them in DD-PBE0 and HISS, and in none in r²SCAN or HSE06. With no bar set, H⁻'s filled level there (at the 50 or so sites where it stood out from the valence band) was on average 27% shallower in HSE06 than a measured state that grows with H but may be OH's, and 3 to 6% deeper in HISS and DD-PBE0. Five of hydrogen's harmonic wavenumbers in crystalline ZnO and In₂O₃ were 5.3% from measured ones in r²SCAN (root mean square, with the stretches' anharmonicity taken out), which just misses our bar of 5%. HSE06's gap of amorphous InGaZnO₄ is 21% under measured ones, and DD-PBE0's and HISS's are 8 to 9% over."], "members": [{"member": "cell 1, site 134", "note": "Its own metals are In3.", "r²SCAN": 1.58, "HSE06": 1.4, "DD-PBE0": 1.11, "HISS": 0.95}, {"member": "cell 1, site 151", "note": "Its own metals are InHf.", "r²SCAN": 1.36, "HSE06": 1.22, "DD-PBE0": 0.93, "HISS": 0.83, "HSE06, relaxed": 1.18}, {"member": "cell 1, site 90", "note": "Its own metals are In2.", "r²SCAN": 1.26, "HSE06": 1.02, "DD-PBE0": 0.74, "HISS": 0.56}, {"member": "cell 2, site 123", "note": "Its own metals are In2.", "r²SCAN": 1.65, "HSE06": 1.59, "DD-PBE0": 1.29, "HISS": 1.28, "HSE06, relaxed": 1.54}, {"member": "cell 2, site 136", "note": "Its own metals are In2.", "r²SCAN": 1.13, "HSE06": 0.99, "DD-PBE0": 0.69, "HISS": 0.54}, {"member": "cell 2, site 71", "note": "Its own metals are In2Hf.", "r²SCAN": 1.12, "HSE06": 1.02, "DD-PBE0": 0.73, "HISS": 0.66, "HSE06, relaxed": 0.96}, {"member": "cell 3, site 75", "note": "Its own metals are In2.", "r²SCAN": 0.95, "HSE06": 0.83, "DD-PBE0": 0.54, "HISS": 0.39, "HSE06, relaxed": 0.78}, {"member": "cell 3, site 86", "note": "Its own metals are In2.", "r²SCAN": 1.39, "HSE06": 1.26, "DD-PBE0": 0.97, "HISS": 0.86, "HSE06, relaxed": 1.23}, {"member": "cell 3, site 96", "note": "Its own metals are InHf.", "r²SCAN": 1.13, "HSE06": 0.87, "DD-PBE0": 0.59, "HISS": 0.27, "HSE06, relaxed": 0.82}, {"member": "cell 4, site 113", "note": "Its own metals are In2.", "r²SCAN": 1.39, "HSE06": 1.23, "DD-PBE0": 0.93, "HISS": 0.81, "HSE06, relaxed": 1.19}, {"member": "cell 4, site 135", "note": "Its own metals are In2.", "r²SCAN": 1.37, "HSE06": 1.29, "DD-PBE0": 0.99, "HISS": 1.01, "HSE06, relaxed": 1.26}, {"member": "cell 4, site 87", "note": "Its own metals are In2.", "r²SCAN": 0.41, "HSE06": 0.4, "DD-PBE0": 0.09, "HISS": 0.14, "HSE06, relaxed": 0.37}, {"member": "cell 5, site 123", "note": "Its own metals are In2.", "r²SCAN": 0.87, "HSE06": 0.72, "DD-PBE0": 0.43, "HISS": 0.26, "HSE06, relaxed": 0.7}, {"member": "cell 5, site 134", "note": "Its own metals are In3.", "r²SCAN": 1.44, "HSE06": 1.15, "DD-PBE0": 0.87, "HISS": 0.61, "HSE06, relaxed": 1.11}, {"member": "cell 5, site 150", "note": "Its own metals are In2.", "r²SCAN": 1.51, "HSE06": 1.44, "DD-PBE0": 1.14, "HISS": 1.15, "HSE06, relaxed": 1.43}, {"member": "cell 6, site 150", "note": "Its own metals are In2.", "r²SCAN": 1.5, "HSE06": 1.33, "DD-PBE0": 1.04, "HISS": 0.94, "HSE06, relaxed": 1.3}, {"member": "cell 6, site 75", "note": "Its own metals are In2.", "r²SCAN": 1.16, "HSE06": 1.03, "DD-PBE0": 0.74, "HISS": 0.61, "HSE06, relaxed": 1.0}, {"member": "cell 6, site 76", "note": "Its own metals are In2.", "r²SCAN": 1.8, "HSE06": 1.48, "DD-PBE0": 1.2, "HISS": 0.87, "HSE06, relaxed": 1.46}], "agreement": {"margin": 0.05, "all methods": {"on_each_member's_sign": {"agree": 18, "disagree": 0}, "on_each_pair's_order": {"agree": 117, "disagree": 12, "too_close_to_tell": 24}}, "HSE06 against r²SCAN": {"on_each_member's_sign": {"agree": 18, "disagree": 0}, "on_each_pair's_order": {"agree": 128, "disagree": 3, "too_close_to_tell": 22}, "mean_difference": -0.153, "mean_absolute_difference_as_percent_of_the_mean_size": 11.9, "mean_absolute_difference_in_changes_between_members_as_percent_of_their_mean_size": 25.9}, "DD-PBE0 against r²SCAN": {"on_each_member's_sign": {"agree": 18, "disagree": 0}, "on_each_pair's_order": {"agree": 129, "disagree": 3, "too_close_to_tell": 21}, "mean_difference": -0.444, "mean_absolute_difference_as_percent_of_the_mean_size": 34.8, "mean_absolute_difference_in_changes_between_members_as_percent_of_their_mean_size": 23.7}, "HISS against r²SCAN": {"on_each_member's_sign": {"agree": 18, "disagree": 0}, "on_each_pair's_order": {"agree": 117, "disagree": 12, "too_close_to_tell": 24}, "mean_difference": -0.571, "mean_absolute_difference_as_percent_of_the_mean_size": 44.7, "mean_absolute_difference_in_changes_between_members_as_percent_of_their_mean_size": 56.4}, "HSE06, relaxed against r²SCAN": {"on_each_member's_sign": {"agree": 15, "disagree": 0}, "on_each_pair's_order": {"agree": 87, "disagree": 3, "too_close_to_tell": 15}, "mean_difference": -0.181, "mean_absolute_difference_as_percent_of_the_mean_size": 14.3, "mean_absolute_difference_in_changes_between_members_as_percent_of_their_mean_size": 25.5}}}, {"quantity": "the energy at charge −1 of the hydroxyl beside trapped electrons, over H⁻'s, in eV", "methods_and_checks": ["Plane-wave PAW DFT, in periodic amorphous cells of 52 to 72 metal atoms that a learned potential quenched and r²SCAN relaxed. r²SCAN found the structures, and the hybrids are single points there. DD-PBE0 has 1/ε∞ of exact exchange, and HISS is a double range-separated hybrid. \"HSE06, relaxed\" is no single point, but has each structure converged again in HSE06. At each charge DFT relaxed starting structures about the site, and for a full shell that stayed there a learned potential proposed more. The lowest form at the site was taken, which needn't be the lowest in the cell. Where hops were searched, it then settled, step by step, into any lower minimum that it reaches with its electrons kept, either over less than 0.2 eV or, if that minimum is no hop away, by a way no higher than its lowest hop. Values are for the settled form unless they say otherwise. H was searched throughout one sphere, of radius 3.5 Å about an O, so its forms lie at different places. At +1 it's a hydroxyl. At −1 it was searched as H⁻ on metal, and separately as a hydroxyl beside two electrons that metals trap within 4.2 Å of the H, and a level takes the lower of those in each method unless it says otherwise. That second search mostly began by drawing two metals together as the O between them made way, or by making room for a lone pair on any Sn, Sb or Ge. It had no learned potential, hops or settling, so how fast its form arises is unknown, and charge 0 wasn't started from it. A formation energy has the Fermi level at the conduction edge, counts O from ½O₂ and H from ½H₂ at rest, and has Kumagai and Oba's correction for a charge's images. A level (q/q′) is the Fermi level at which those charges tie. Levels are counted from the same method's conduction edge in the perfect cell, with its atoms at rest, so a negative one is in the gap and a positive one in the band. A site that has no such form, as one that traps nothing, has no value. A random sample of defects was repeated, across some tens of amorphous oxides of In or Sn with various other cations. From each method's conduction edge, 136 levels lay on average 0.53 eV higher in r²SCAN than in the RPA with G₀W₀'s edge, and 0.38 higher in HSE06 (20 and 14% of G₀W₀'s gap). DD-PBE0's and HISS's differed from the RPA's by 2 and 4% of it (root mean squares), though their gaps are 19 and 23% wider. None of those was a one-electron level, or that of a hydroxyl's own search. Shallow forms may ionise in a larger cell. Nothing that this method gives for defects in this film has been checked against measurements. Against six measured amorphous oxides with Sn or Mg, HSE06's gaps were on average 31% too narrow, and HISS's and DD-PBE0's 12 and 15% off (root mean squares). What follows is of the same method in oxides of In, Ga and Zn alone. We found no measured thermodynamic level or formation energy of this defect in an amorphous film, so those and their trends with composition are unchecked. r²SCAN and HSE06 make H a shallow donor in crystalline ZnO, In₂O₃ and β-Ga₂O₃, as H or muonium is observed to be, while DD-PBE0 and HISS put its (+1/−1) level 0.3 eV under β-Ga₂O₃'s conduction edge. In dense amorphous InGaZnO₄ each method makes the lowest H⁺ stabler than the lowest H⁻ up to the conduction edge, in all eight cells, and in HSE06 no neutral atom was stable at any of 58 sites, as measured carriers and muons imply. A hydroxyl beside two trapped electrons, which was searched after that check, is stabler than the cell's lowest H⁺ at the edge in one of them in DD-PBE0 and HISS, and in none in r²SCAN or HSE06. With no bar set, H⁻'s filled level there (at the 50 or so sites where it stood out from the valence band) was on average 27% shallower in HSE06 than a measured state that grows with H but may be OH's, and 3 to 6% deeper in HISS and DD-PBE0. Five of hydrogen's harmonic wavenumbers in crystalline ZnO and In₂O₃ were 5.3% from measured ones in r²SCAN (root mean square, with the stretches' anharmonicity taken out), which just misses our bar of 5%. HSE06's gap of amorphous InGaZnO₄ is 21% under measured ones, and DD-PBE0's and HISS's are 8 to 9% over."], "members": [{"member": "cell 1, site 134", "r²SCAN": -0.33, "HSE06": -0.47, "DD-PBE0": -0.46, "HISS": -0.34}, {"member": "cell 1, site 151", "note": "Its trapped form is shallow in r²SCAN.", "r²SCAN": 0.18, "HSE06": 0.14, "DD-PBE0": 0.15, "HISS": 0.39, "HSE06, relaxed": 0.13}, {"member": "cell 1, site 90", "r²SCAN": -0.71, "HSE06": -0.67, "DD-PBE0": -0.67, "HISS": -0.4}, {"member": "cell 2, site 123", "note": "Its trapped form is shallow in r²SCAN.", "r²SCAN": 0.05, "HSE06": -0.05, "DD-PBE0": -0.03, "HISS": 0.19, "HSE06, relaxed": -0.07}, {"member": "cell 2, site 136", "r²SCAN": -0.37, "HSE06": -0.39, "DD-PBE0": -0.39, "HISS": -0.16}, {"member": "cell 2, site 71", "note": "Its trapped form is shallow in r²SCAN.", "r²SCAN": -0.07, "HSE06": -0.2, "DD-PBE0": -0.18, "HISS": 0.01, "HSE06, relaxed": -0.19}, {"member": "cell 3, site 75", "note": "Its trapped form is shallow in r²SCAN.", "r²SCAN": -0.56, "HSE06": -0.64, "DD-PBE0": -0.63, "HISS": -0.47, "HSE06, relaxed": -0.64}, {"member": "cell 3, site 86", "note": "Its trapped form is shallow in r²SCAN.", "r²SCAN": -0.7, "HSE06": -0.8, "DD-PBE0": -0.79, "HISS": -0.71, "HSE06, relaxed": -0.81}, {"member": "cell 3, site 96", "HSE06": -0.19, "DD-PBE0": -0.2, "HISS": 0.07, "HSE06, relaxed": -0.18}, {"member": "cell 4, site 113", "r²SCAN": -1.24, "HSE06": -1.19, "DD-PBE0": -1.2, "HISS": -0.93, "HSE06, relaxed": -1.19}, {"member": "cell 4, site 135", "r²SCAN": -0.5, "HSE06": -0.77, "DD-PBE0": -0.76, "HISS": -0.83, "HSE06, relaxed": -0.79}, {"member": "cell 4, site 87", "r²SCAN": -0.71, "HSE06": -0.82, "DD-PBE0": -0.82, "HISS": -0.76, "HSE06, relaxed": -0.83}, {"member": "cell 5, site 123", "r²SCAN": -0.26, "HSE06": -0.35, "DD-PBE0": -0.35, "HISS": -0.22, "HSE06, relaxed": -0.39}, {"member": "cell 5, site 134", "r²SCAN": -0.97, "HSE06": -0.91, "DD-PBE0": -0.92, "HISS": -0.7, "HSE06, relaxed": -0.9}, {"member": "cell 5, site 150", "note": "Its trapped form is shallow in r²SCAN.", "r²SCAN": -0.82, "HSE06": -1.04, "DD-PBE0": -1.02, "HISS": -1.1, "HSE06, relaxed": -1.07}, {"member": "cell 6, site 150", "note": "Its trapped form is shallow in r²SCAN.", "r²SCAN": 0.09, "HSE06": 0.01, "DD-PBE0": 0.03, "HISS": 0.12, "HSE06, relaxed": 0.01}, {"member": "cell 6, site 75", "r²SCAN": -0.01, "HSE06": -0.1, "DD-PBE0": -0.09, "HISS": 0.12, "HSE06, relaxed": -0.1}, {"member": "cell 6, site 76", "note": "Its trapped form is shallow in r²SCAN.", "r²SCAN": -0.56, "HSE06": -0.4, "DD-PBE0": -0.41, "HISS": 0.02, "HSE06, relaxed": -0.39}]}, {"quantity": "the barrier of the lowest hop found at charge +1 (the proton moves to another O), in eV"}, {"quantity": "the barrier of the lowest hop found at charge −1 (H moves among the metals), in eV"}, {"quantity": "the barrier of the lowest hop found at charge −1 (from H on metal to a hydroxyl), in eV"}]}